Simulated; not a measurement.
{"series": "Loss of NH3 from MMe3(NH3) as a neutral molecule, in the gas", "what_changes": "the central atom, M", "about": "These values are gathered from the members' own records, and the series may have further members that aren't given here. A pair of members is compared in the methods that have both. The methods disagree on it if two put it in opposite orders, each by more than any stated margin, and it's otherwise too close to tell if one is within that margin. Signs are counted likewise. A percentage is null where the mean size is within the margin. Agreement between methods doesn't show that they're right.", "quantities": [{"quantity": "the reaction's enthalpy at 298 K, in kJ/mol", "methods_and_checks": ["Single points, in Gaussian bases, on PBE0-D3(BJ) structures, with shared vibrational and spin–orbit terms. CCSD(T) is in a triple-zeta basis, with MP2's correction to quadruple zeta. A member may never have been made. The check that follows covers only the members that are marked as within it. On 25 measured binding enthalpies of neutral ligands (mostly CO on transition metals, and amines and ethers on group 13), ωB97M-V is off by a mean of 13 kJ/mol (12%), and misses the marks that were set beforehand."], "members": [{"member": "AuMe3(NH3)", "note": "It's within the check.", "ωB97M-V": 112.5, "PBE0-D3(BJ)": 111.7, "r²SCAN-D4": 112.2, "ωB97M(2)": 117.2, "CCSD(T)": 109.9}, {"member": "BMe3(NH3)", "note": "It's within the check.", "ωB97M-V": 55.0, "PBE0-D3(BJ)": 61.9, "r²SCAN-D4": 56.7, "ωB97M(2)": 58.9, "CCSD(T)": 60.0}, {"member": "AlMe3(NH3)", "note": "It's within the check.", "ωB97M-V": 95.9, "PBE0-D3(BJ)": 98.3, "r²SCAN-D4": 100.1, "ωB97M(2)": 96.3, "CCSD(T)": 98.1}, {"member": "GaMe3(NH3)", "note": "It's within the check.", "ωB97M-V": 64.6, "PBE0-D3(BJ)": 65.4, "r²SCAN-D4": 68.5, "ωB97M(2)": 67.0, "CCSD(T)": 67.6}, {"member": "InMe3(NH3)", "note": "It's within the check.", "ωB97M-V": 61.1, "PBE0-D3(BJ)": 59.5, "r²SCAN-D4": 62.7, "ωB97M(2)": 62.1, "CCSD(T)": 61.3}], "agreement": {"margin": 4.0, "all methods": {"on_each_member's_sign": {"agree": 5, "disagree": 0}, "on_each_pair's_order": {"agree": 7, "disagree": 0, "too_close_to_tell": 3}}, "PBE0-D3(BJ) against ωB97M-V": {"on_each_member's_sign": {"agree": 5, "disagree": 0}, "on_each_pair's_order": {"agree": 7, "disagree": 0, "too_close_to_tell": 3}, "mean_difference": 1.54, "mean_absolute_difference_as_percent_of_the_mean_size": 3.2, "mean_absolute_difference_in_changes_between_members_as_percent_of_their_mean_size": 13.5}, "r²SCAN-D4 against ωB97M-V": {"on_each_member's_sign": {"agree": 5, "disagree": 0}, "on_each_pair's_order": {"agree": 9, "disagree": 0, "too_close_to_tell": 1}, "mean_difference": 2.22, "mean_absolute_difference_as_percent_of_the_mean_size": 3.0, "mean_absolute_difference_in_changes_between_members_as_percent_of_their_mean_size": 7.5}, "ωB97M(2) against ωB97M-V": {"on_each_member's_sign": {"agree": 5, "disagree": 0}, "on_each_pair's_order": {"agree": 8, "disagree": 0, "too_close_to_tell": 2}, "mean_difference": 2.48, "mean_absolute_difference_as_percent_of_the_mean_size": 3.2, "mean_absolute_difference_in_changes_between_members_as_percent_of_their_mean_size": 7.7}, "CCSD(T) against ωB97M-V": {"on_each_member's_sign": {"agree": 5, "disagree": 0}, "on_each_pair's_order": {"agree": 8, "disagree": 0, "too_close_to_tell": 2}, "mean_difference": 1.56, "mean_absolute_difference_as_percent_of_the_mean_size": 3.3, "mean_absolute_difference_in_changes_between_members_as_percent_of_their_mean_size": 12.0}}}, {"quantity": "the length of the bond that breaks, in Å", "methods_and_checks": ["Relaxed in PBE0-D3(BJ), in the DFT code. On 33 measured gas-phase bond lengths, PBE0-D3(BJ) is off by a mean of 0.009 Å (0.5%), and passes the marks that were set beforehand."], "members": [{"member": "AuMe3(NH3)", "PBE0-D3(BJ)": 2.175}, {"member": "BMe3(NH3)", "PBE0-D3(BJ)": 1.67}, {"member": "AlMe3(NH3)", "PBE0-D3(BJ)": 2.078}, {"member": "GaMe3(NH3)", "PBE0-D3(BJ)": 2.189}, {"member": "InMe3(NH3)", "PBE0-D3(BJ)": 2.433}]}]}